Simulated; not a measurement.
{"film": "amorphous InGaZnO₄", "defect": "one H in an oxygen vacancy", "method": "Plane-wave PAW DFT in VASP 6.6.1, with the potentials In_d, Ga_d_GW, Zn, O and H, at 450 eV, in a periodic amorphous cell of about 72 metal atoms, made self-consistent at the one k-point (¼, ¼, ¼). Each run begins with a rough one in PBEsol, which in a charged cell gives a BRMIX warning, as it starts from neutral atoms. Every run is a single point at a structure that r²SCAN relaxed in our DFT code, in a cell that a learned potential had quenched. A defect's structure is a minimum from a search about one site. It needn't be the lowest there, nor its charge the stable one. The cell has one defect for about 100 O, and a uniform background cancels any charge. Its O are matched to the perfect film's by the least movement, which also names any vacant site, and a distance from the defect is from the nearest of that site and its H. r²SCAN and LAK are meta-GGAs, and HSE06 is a screened hybrid. A quadrupole coupling, as NMR sees it, is C_Q = eQV_zz/h, where V_zz is the largest principal value in size of the electric field gradient at the nucleus, with the atoms at rest and no spin. η is that tensor's asymmetry, from 0 to 1, and near 1 the sign of C_Q means little. Q is 2.85783 for ²H, −25.58 for ¹⁷O, 772 for ¹¹⁵In, 107 for ⁷¹Ga and 122 for ⁶⁷Zn, in mb (Pyykkö, Mol. Phys. 116, 1328, 2018), the last good to 8%. The cores are frozen, so their polarisation is left out. The atoms described are any H, any hydroxyl's O, the nearest metal to any H on metal and, where electrons are trapped, the nearby metal or pair of metals whose spheres gain most s electrons in r²SCAN. Beside an H, those must also match the metals that hold the electrons in our DFT code. If that leaves no O or no metal, the most changed one is added, which is that within 4 Å whose 1s level the defect moves most, up or down. In, Ga and Zn count as bonded to O within 2.65, 2.35 and 2.5 Å, and to H within 2.45, 2.2 and 2.25, and H to O within 1.3.", "film's_making": "The film is modelled by 8 cubic, periodic and stoichiometric cells of 168 atoms, with no surface and no hydrogen of their own. A learned potential cooled each from a melt, at 10 K/ps from 1,900 to 700 K, at no pressure. r²SCAN relaxed the cells to zero pressure, though a cube keeps a shear stress of about 1 GPa, and aged them: it put a vacancy (neutral, and +2) or a proton at each O, or a hydride beside each metal atom, relaxed, undid that and relaxed again, and kept any form that was over 0.04 eV lower with no O–O or metal–metal bond. A wider search can still find lower ones. A sputtered or ALD film isn't made so, and its structure may differ.", "known_errors": "Against PySCF's r²SCAN with all electrons in 11 small molecules, the gradients at In, Ga and Zn were on average 10 to 12% too small with the usual potentials, and 2 to 4% with semicore ones, which free the next s and p shells. With either they were about 4% too small at O, and 3% too large at H. In four cells of amorphous InGaZnO₄, semicore potentials raised In's by 10%, Ga's by 9% and Zn's by 4%. No value here is corrected for that. In five defects' cells with the usual potentials, a cutoff of 600 eV or four k-points moved an element's in r²SCAN by under 1% on average. No larger cell was tried, and no second code has repeated a film.", "lab_check": "Against seven measured couplings of Zn, Ga and O in crystalline oxides and hydroxides, r²SCAN's median miss was 20%, which misses our bar of 15%, LAK's 20% and HSE06's 18%. r²SCAN's were 20 to 26% too small at three Ga, 43% at the one Zn, and up to 17% too large at three O. With semicore potentials, which we tried afterwards, its median miss was 18%. We found none at In or H, or in a film.", "series": "Quadrupole couplings: single H atoms in oxygen vacancies in amorphous InGaZnO₄", "cell": {"name": "cell 8, site 155", "atoms_with_no_defect": "In24 Ga24 Zn24 O96", "side_Å": 12.92, "film's_density_g/cm³": 5.84}, "charge": "−1", "hydrogen_is": "H on metal", "metals_about_the_vacant_site_in_the_perfect_film": "In3Zn", "atoms_within_4_Å_of_the_defect_or_described_below,_by_their_numbers_in_this_cell,_xyz_in_Å": "the vacant site: -1.81 2.26 1.92; H 167: 0.00 0.00 0.00; Zn 67: -0.38 2.79 1.67; Zn 64: -2.74 2.67 3.29; In 23: 1.15 -1.29 0.06; Zn 65: -1.40 0.65 2.56; O 96: -2.18 0.77 0.63; In 21: -1.30 0.98 -1.29; Zn 69: -2.95 3.12 0.01; O 133: -3.54 3.98 1.78; O 150: -0.78 2.93 -0.41; O 112: 0.42 -0.35 2.74; O 106: 2.72 -0.13 -0.81; O 155: 0.33 0.64 -2.76; O 118: -2.07 -0.93 -1.74; O 160: -1.29 -2.66 0.07; In 8: -2.72 -1.22 0.56; Zn 62: -2.24 5.39 2.12; O 131: 0.36 4.58 2.11; O 102: 0.94 -2.57 -1.65; O 89: 1.60 2.07 1.85; Zn 68: 2.78 1.56 0.34; O 145: -4.31 1.50 3.79; O 108: -2.98 -0.70 2.62; Ga 30: 2.19 0.82 -2.31; Zn 56: -4.70 0.51 2.14; O 157: -2.61 3.75 4.87; O 86: 2.05 2.43 -1.26; Ga 31: -1.13 -2.70 -1.89; O 154: 2.20 -2.41 1.34; O 104: -1.24 0.00 4.76; Ga 41: 1.66 0.92 3.28; O 115: -3.19 1.97 -1.61; Ga 46: 0.58 3.51 -1.55", "about_this_form": ["A wider search in r²SCAN has since found a lower form at this site and charge.", "Its H is bonded as at charge +1, and metals nearby trap the two further electrons. Except in Ga-rich films with no In, such forms nearly always lie over their site's form at +1 in HSE06, even with the Fermi level at the conduction edge.", "The film doesn't go back once this defect is undone, so its changes include a lasting rearrangement."], "nuclei": [{"nucleus": "²H of atom 167", "is": "an H on metal", "neighbours_(and_how_many_O_each_metal_has)": "In at 1.73 Å (3 O), In at 2.08 Å (5 O); nearest O at 2.40 and 2.80 Å", "C_Q_MHz": {"r²SCAN": 0.075, "LAK": 0.078, "HSE06": 0.076}, "η": {"r²SCAN": 0.07, "LAK": 0.07, "HSE06": 0.08}}, {"nucleus": "¹⁷O of atom 96", "is": "the most changed O within 4 Å", "neighbours_(and_how_many_O_each_metal_has)": "In at 2.07 Å (5 O), Zn at 2.08 Å (4 O), In at 2.12 Å (5 O)", "from_the_defect_Å": 2.0, "in_the_perfect_film": "In at 2.06 Å (4 O), Zn at 2.16 Å (5 O), In at 2.21 Å (6 O), In at 2.24 Å (6 O)", "moved_from_there_Å": 1.77, "in_the_perfect_film_in_r²SCAN": {"C_Q_MHz": -3.03, "η": 0.98}, "C_Q_MHz": {"r²SCAN": -2.29, "LAK": -2.17, "HSE06": -2.46}, "η": {"r²SCAN": 0.91, "LAK": 0.83, "HSE06": 0.92}}, {"nucleus": "¹¹⁵In of atom 23", "is": "the nearest metal to an H on metal", "neighbours": "O at 2.00, 2.13 and 2.15 Å; H at 1.73 Å; nearest metal Zn at 3.29 Å", "from_the_defect_Å": 1.73, "in_the_perfect_film": "O at 2.00, 2.06, 2.13 and 2.22 Å; nearest metal Ga at 3.20 Å", "moved_from_there_Å": 0.21, "in_the_perfect_film_in_r²SCAN": {"C_Q_MHz": -340, "η": 0.55}, "C_Q_MHz": {"r²SCAN": -414, "LAK": -410, "HSE06": -434}, "η": {"r²SCAN": 0.25, "LAK": 0.25, "HSE06": 0.24}}, {"nucleus": "⁶⁷Zn of atom 65", "is": "a metal with a share of the trapped electrons", "neighbours": "O at 2.08, 2.08, 2.08 and 2.30 Å; nearest metal Zn at 2.53 Å", "from_the_defect_Å": 1.79, "in_the_perfect_film": "O at 1.97, 2.04, 2.06, 2.16 and 2.17 Å; nearest metal Zn at 2.86 Å", "moved_from_there_Å": 0.36, "s_electrons_gained_in_r²SCAN": 0.07, "in_the_perfect_film_in_r²SCAN": {"C_Q_MHz": -14.7, "η": 0.72}, "C_Q_MHz": {"r²SCAN": 13.7, "LAK": 14.3, "HSE06": 14.3}, "η": {"r²SCAN": 0.32, "LAK": 0.22, "HSE06": 0.2}}, {"nucleus": "⁶⁷Zn of atom 67", "is": "a metal with a share of the trapped electrons", "neighbours": "O at 2.00, 2.11 and 2.12 Å; nearest metal Zn at 2.53 Å", "from_the_defect_Å": 1.54, "in_the_perfect_film": "O at 1.93, 1.98, 2.02 and 2.03 Å; nearest metal Zn at 2.86 Å", "moved_from_there_Å": 0.54, "s_electrons_gained_in_r²SCAN": 0.06, "in_the_perfect_film_in_r²SCAN": {"C_Q_MHz": -14.0, "η": 0.76}, "C_Q_MHz": {"r²SCAN": -13.9, "LAK": -14.7, "HSE06": -14.8}, "η": {"r²SCAN": 0.54, "LAK": 0.54, "HSE06": 0.51}}], "other_atoms_within_4_Å": {"columns": "the atom (and its neighbours), its distance from the defect in Å, C_Q in MHz in the perfect film in r²SCAN, the same here in r²SCAN, LAK and HSE06, and η here in r²SCAN", "rows": ["Zn 64 (3 O, was 4 O) 1.70 21.3 16.1 16.6 16.8 0.76", "In 21 (5 O and 1 H, was 6 O) 2.08 126 144 142 154 0.73", "Zn 69 (4 O, was 5 O) 2.38 30.7 26.8 27.3 27.2 0.29", "O 133 (GaZn3) 2.44 3.43 3.30 3.23 3.40 0.69", "O 150 (InGaZn2) 2.63 3.81 -3.80 -3.64 -3.90 0.65", "O 112 (InGaZn) 2.80 3.48 4.24 4.02 4.36 0.52", "O 106 (InGaZn) 2.84 -4.22 -3.68 -3.56 -3.79 0.70", "O 155 (In2Ga2) 2.86 1.74 -3.08 -2.94 -3.21 0.84", "O 118 (In2Ga2) 2.86 2.43 2.26 2.14 2.40 0.42", "O 160 (In2Ga) 2.96 2.89 3.20 2.96 3.43 0.20", "In 8 (5 O, was 6 O) 3.03 140 -252 -249 -267 0.82", "Zn 62 (3 O) 3.16 54.5 50.6 51.6 51.1 0.10", "O 131 (Zn4) 3.19 1.60 0.93 0.86 0.95 0.70", "O 102 (In2GaZn) 3.19 -2.94 -2.94 -2.79 -3.09 0.53", "O 89 (GaZn3) 3.20 -2.44 1.59 1.51 1.67 0.51", "Zn 68 (4 O) 3.21 18.7 21.0 21.5 21.2 0.37", "O 145 (GaZn2, was InGaZn2) 3.21 -3.32 -4.06 -3.83 -4.24 0.62", "O 108 (In2Zn2) 3.26 3.76 -3.10 -2.84 -3.37 0.76", "Ga 30 (5 O) 3.28 -19.4 -19.2 -19.3 -19.9 0.14", "Zn 56 (4 O) 3.39 18.6 -19.2 -19.6 -20.2 0.88", "O 157 (InGaZn) 3.40 4.71 4.58 4.28 4.77 0.30", "O 86 (Ga2Zn) 3.41 3.82 3.61 3.39 3.75 0.84", "Ga 31 (6 O, was 5 O) 3.49 -21.9 14.5 14.7 15.0 0.81", "O 154 (In2Zn) 3.52 5.11 4.72 4.39 4.94 0.62", "O 104 (In2Zn2) 3.68 -2.57 2.72 2.58 2.93 0.83", "Ga 41 (4 O) 3.79 11.1 10.7 10.7 11.2 0.84", "O 115 (In2GaZn, was In3Zn) 3.80 -1.91 2.40 2.23 2.55 0.30", "Ga 46 (4 O) 3.88 -9.1 -9.4 -9.3 -9.7 0.43"]}, "run_times": ["r²SCAN ground state, with core levels and field gradients, in VASP, 2 runs (168 atoms): 451 to 492 s each on 16 vCPUs (AMD EPYC, Intel Xeon).", "LAK ground state, with core levels and field gradients, in VASP (168 atoms): 633 s on 16 vCPUs (AMD EPYC).", "HSE06 ground state, with core levels and field gradients, in VASP (168 atoms): 2,263 s on 16 vCPUs (Intel Xeon)."]}